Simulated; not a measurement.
{"formula": "Sr3Pm2PuN6", "space_group": "C2/m", "property": "band gap", "method": {"name": "HSE06, without phonons or spin–orbit coupling", "program": "our DFT code", "known_error": "We have no test on such magnets, and in our tests on four magnetic dioxides of actinides HSE06 missed the measured gap by 0.3 eV on average."}, "notes": ["The least direct gap is taken within one spin.", "HSE06's band edges were sought on its k-mesh, at points where the ground state's bands lie at or near their edges, and where its own levels pointed to a narrower gap. So a place that symmetry doesn't fix is usually taken from those bands, and is only rough.", "Real 4f levels can lie within the gap, and absorb light below it.", "Spin–orbit coupling, which is left out, splits a partly filled f shell, and may change this gap markedly.", "Coordinates of k are in the reciprocal axes of the conventional cell.", "The remaining notes are on the crystal's structure and ground state.", "Pm is calculated as trivalent, with its 4f electrons held in the core, so their moment and levels are left out. Its PAW file is pslibrary's, regenerated with an added f projector that was set by agreement with VASP.", "A partly filled 5f shell has several states in r²SCAN, and a calculation can end in one that is up to 0.1 eV per atom above the lowest, with another gap and another ranking of the magnetic orders.", "r²SCAN puts the filled 5f levels of plutonium too high and the empty ones too low, so the real gap may be much wider than r²SCAN's.", "The ground state's values with spin–orbit coupling are our DFT code's without it, plus the changes that VASP finds in r²SCAN, since our DFT code can't add it with our PAW files that hold 4f electrons in the core.", "r²SCAN can choose the wrong magnetic order, or give one to a crystal that really has none."], "caution": "The crystal's structure or ground state is in some doubt; see the notes after the results.", "values": {"band_gap_eV": 1.29, "gap_type": "indirect", "valence_top_at": "near k = (0.6, 0, −0.41)", "conduction_bottom_at": "zone-boundary point k = (0, 0, 0.5)", "least_direct_gap_eV": 1.54, "least_direct_gap_at": "zone-boundary point k = (0.5, 0.5, −0.5)", "band_gap_with_spin_orbit_eV": null}, "structure": {"cell": {"a": 6.264, "b": 10.746, "c": 6.362, "beta": 109.14}, "sites": [["Sr", "2a", 0, 0, 0], ["Sr", "4g", 0, 0.3364, 0], ["Pm", "4h", 0, 0.1639, 0.5], ["Pu", "2d", 0, 0.5, 0.5], ["N", "4i", 0.2594, 0, 0.716], ["N", "8j", 0.2154, 0.3535, 0.7046]], "relaxed_in": "r²SCAN", "starting_structure": "a calculated one from the Alexandria database"}, "ground_state": {"method": "r²SCAN", "program": "our DFT code", "energy_above_hull_meV_per_atom": 3, "band_gap_eV": 0.4, "band_gap_with_spin_orbit_eV": 0.36, "magnetic_order_without_4f_moments": "ferromagnetic", "kind_of_order_is_decided_in_this_method": false}, "notes_on_the_results": {"notes": ["Both edges belong to the majority spin.", "HSE06 with spin–orbit coupling isn't set up here for magnets. The change that the coupling makes in VASP's r²SCAN would leave a gap of 1.26 eV, but what it does to this partly filled shell there needn't hold in HSE06.", "The remaining notes are on the crystal's structure and ground state.", "The ground state's moments on plutonium are the spins alone, without the orbital moments that spin–orbit coupling brings. The real moments on plutonium, and their order, may be quite different, or they may vanish.", "The magnetic order is undecided, since the lowest states are too close to rank with confidence.", "The gap depends on the order: in r²SCAN and on the same k-points, another state, with opposed spins and no net moment, has a gap that is 0.21 eV wider.", "The ground state's band edges weren't searched for again with spin–orbit coupling, so its gap with that may be too wide."]}, "run_times": {"this_property": ["Our DFT code, HSE06 single point with band energies (12 atoms, 36 k-points, bands at 7 k-points, spin-polarised): 5.3 min on 16 vCPUs (Intel Xeon).", "Our DFT code, PBEsol+U single point, 2 runs (12 atoms, 18 k-points, spin-polarised): 18 to 21 s each on 4 vCPUs (Intel Xeon).", "Our DFT code, PBEsol+U search for the lowest filling of the orbitals (12 atoms, 18 k-points, spin-polarised, light settings): 2.9 min on 4 vCPUs (Intel Xeon).", "Our DFT code, HSE06 single point, with its SCF unconverged, 2 runs (12 atoms, 36 k-points, spin-polarised): 56 s to 2.0 min each on 16 vCPUs (Intel Xeon).", "Together these used 2.4 vCPU-hours."]}}